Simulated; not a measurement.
{"formula": "AgRhSe2", "space_group": "P6_3/mmc", "property": "phonon spectrum", "method": {"name": "harmonic phonons by finite displacements in r²SCAN", "program": "Our DFT code for the forces and phonopy 4.13 for the interpolation, with our own scripts for the force constants and sums", "known_error": "In our tests of r²SCAN, 11 of 136 crystals with a measured structure had an imaginary mode, and in 7 crystals whose lowest mode was at 20i to 73i cm⁻¹, VASP's lay within 9 cm⁻¹ of it."}, "notes": ["The force constants are from frozen waves at 4 distinct wavevectors, on a superlattice that is at least 7 Å across.", "The LO–TO splitting is from Born charges and ε∞ found by perturbation theory in our DFT code with r²SCAN.", "The optical frequencies at Γ are without the shift of the longitudinal modes.", "The zone's boundary is listed only where a wave doubles the cell.", "The dispersion's lines are in the reciprocal axes of the conventional cell, and run from Γ up to the wave that doubles the primitive cell. A point with * is interpolated, which is least sure for the lowest branches, and can make a real mode imaginary. At ζ = 0 the longitudinal modes have their shift for that direction. On a superlattice under 10 Å across, a low mode with * can be off by half or more, as one was in our test of HfVGe.", "A negative frequency is an imaginary one.", "The remaining notes are on the crystal's structure and ground state.", "r²SCAN puts Cu's and Ag's filled d levels too high, so such a compound's gap is typically 0.6 to 1.1 eV too narrow, and can close."], "caution": "Some of these results are doubtful; see the notes after them.", "structure": {"cell": {"a": 3.704, "c": 15.034}, "sites": [["Ag", "2c", "1/3", "2/3", 0.25], ["Rh", "2a", 0, 0, 0], ["Se", "4f", "1/3", "2/3", 0.0842]], "relaxed_in": "r²SCAN", "starting_structure": "a calculated one from the Alexandria database"}, "values": {"has_imaginary_modes": true, "most_imaginary_frequency_cm-1": -35, "most_imaginary_at": "M", "highest_frequency_cm-1": 274, "optical_frequencies_at_gamma_cm-1": [12, 12, 47, 47, 53, 53, 109, 128, 176, 176, 180, 180, 180, 241, 257, 266, 269, 269, 272, 273, 273], "highest_longitudinal_frequency_at_gamma_cm-1": 274, "frequencies_at_zone_boundary_cm-1": {"M": [-35, -23, 35, 40, 98, 109, 118, 120, 143, 148, 170, 175, 202, 203, 205, 223, 223, 227, 231, 243, 246, 251, 252, 256], "L": [-31, -31, 38, 38, 104, 104, 119, 119, 145, 145, 172, 172, 202, 202, 211, 211, 229, 229, 236, 236, 249, 249, 255, 255], "A": [9, 9, 9, 9, 50, 50, 50, 50, 61, 61, 163, 163, 178, 178, 178, 178, 249, 249, 270, 270, 271, 271, 271, 271]}, "dispersion_cm-1": {"(ζ, 0, 0)": {"ζ = 0": [0, 0, 0, 12, 12, 47, 47, 53, 53, 109, 128, 176, 176, 180, 180, 180, 241, 257, 266, 269, 269, 272, 273, 274], "ζ = 1/8*": [30, 30, 33, 41, 43, 46, 59, 63, 75, 112, 127, 168, 175, 179, 185, 191, 237, 255, 264, 267, 268, 270, 270, 272], "ζ = 1/4*": [19, 26, 40, 42, 60, 79, 83, 110, 123, 129, 134, 160, 173, 178, 195, 205, 229, 250, 257, 260, 260, 264, 265, 266], "ζ = 3/8*": [-28, -14, 37, 41, 85, 107, 109, 113, 136, 152, 171, 175, 176, 176, 204, 217, 222, 240, 243, 251, 253, 253, 256, 260], "ζ = 1/2": [-35, -23, 35, 40, 98, 109, 118, 120, 143, 148, 170, 175, 202, 203, 205, 223, 223, 227, 231, 243, 246, 251, 252, 256]}, "(ζ, ζ, 0)": {"ζ = 0": [0, 0, 0, 12, 12, 47, 47, 53, 53, 109, 128, 176, 176, 180, 180, 180, 241, 257, 266, 269, 269, 272, 273, 274], "ζ = 1/6*": [14, 20, 38, 39, 68, 94, 98, 113, 127, 141, 142, 156, 175, 181, 196, 208, 226, 247, 254, 256, 259, 261, 262, 264], "ζ = 1/4*": [-22, -12, 28, 30, 96, 113, 133, 135, 144, 146, 171, 174, 187, 191, 204, 217, 221, 236, 237, 242, 245, 252, 252, 256], "ζ = 1/3*": [-12, 11, 11, 12, 110, 110, 132, 142, 167, 167, 170, 170, 198, 205, 207, 207, 227, 229, 230, 230, 243, 243, 251, 251], "ζ = 1/2": [-35, -23, 35, 40, 98, 109, 118, 120, 143, 148, 170, 175, 202, 203, 205, 223, 223, 227, 231, 243, 246, 251, 252, 256]}, "(0, 0, ζ)": {"ζ = 0": [0, 0, 0, 12, 12, 47, 47, 53, 53, 109, 128, 176, 176, 180, 180, 183, 241, 257, 266, 269, 269, 272, 273, 273], "ζ = 1/8*": [2, 2, 12, 12, 16, 47, 47, 53, 53, 102, 134, 176, 176, 180, 180, 182, 241, 256, 267, 270, 270, 272, 273, 273], "ζ = 1/4*": [5, 5, 11, 11, 31, 48, 48, 52, 52, 89, 144, 176, 176, 178, 179, 179, 243, 254, 268, 270, 270, 271, 272, 272], "ζ = 3/8*": [7, 7, 10, 10, 46, 49, 49, 51, 51, 76, 154, 171, 177, 177, 178, 178, 246, 252, 269, 271, 271, 271, 272, 272], "ζ = 1/2": [9, 9, 9, 9, 50, 50, 50, 50, 61, 61, 163, 163, 178, 178, 178, 178, 249, 249, 270, 270, 271, 271, 271, 271]}}, "density_of_states": {"bin_width_cm-1": 20, "percent_of_modes": [1, 9, 3, 2, 4, 7, 5, 7, 10, 6, 7, 9, 17, 8], "percent_imaginary": 5.2}, "mean_frequency_cm-1": null, "zero_point_energy_meV_per_atom": null, "vibrational_entropy_J_per_K_mol_atoms": null, "isochoric_heat_capacity_J_per_K_mol_atoms": null}, "ground_state": {"method": "r²SCAN", "program": "our DFT code", "energy_above_hull_meV_per_atom": 32, "magnetic_order": "none"}, "notes_on_the_results": {"notes": ["There are imaginary modes at 2 of the 4 wavevectors that were calculated. The lowest calculated mode is 35i cm⁻¹ at M. It has 97% of its kinetic energy on Ag, and moves the atoms mostly perpendicular to c. Ag moves furthest. So the crystal would distort at 0 K, unless zero-point motion prevents it. Heat can make such a structure stable, which harmonic phonons can't show.", "The sums over the modes don't count as values, since they need every mode to be real. With every imaginary mode, which is 5.2% of all, taken as a real one of the same size, the sums over the zone give a mean frequency of 161 cm⁻¹, a zero-point energy of 30.0 meV per atom, and at 298 K an entropy of 37.8 and a heat capacity of 23.4 J/(K·mol of atoms)."]}, "run_times": {"this_property": ["Our DFT code, r²SCAN single point (8 atoms, 576 k-points): 30 s on 4 vCPUs (Intel Xeon).", "Our DFT code, r²SCAN single point, 17 runs: from 43 s (8 atoms, 576 k-points) to 2.5 min (16 atoms, 288 k-points) on 16 vCPUs (Intel Xeon), summing to 24 min.", "Our DFT code, r²SCAN DFPT permittivity and Born charges with their ground state (8 atoms, 162 k-points, 784-point k-mesh for the density and further k-points of its own for the field's response): 59 s on 16 vCPUs (Intel Xeon).", "phonopy, phonon spectrum and thermal properties from given force constants (8 atoms): 2 s on 4 vCPUs (Intel Xeon).", "phonopy, phonon density of states from given force constants (8 atoms): 2 s on 4 vCPUs (Intel Xeon).", "phonopy, phonon dispersion from given force constants (8 atoms): 2 s on 4 vCPUs (Intel Xeon).", "Together these used 6.7 vCPU-hours."]}}